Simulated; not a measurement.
{"material": "amorphous Y₀.₉Er₀.₁O₁.₅ on 4H-SiC", "family": "amorphous insulators on GaN and silicon carbide", "design": {"channel": "4H-SiC", "host": "Y", "guest": "Er", "share": 0.1, "nitrogen": 0}, "what": "one periodic stack of amorphous Y₀.₉Er₀.₁O₁.₅ and 4H-SiC(0001), with two interfaces", "formula": "Er4Y34C120H24O69Si120", "method": "Quenched from the melt with the learned potential PET-MAD, and partly relaxed in r²SCAN (our DFT code) with the channel's inner planes held. The barriers use this stack's line-up, HSE06 edges for the channel, and dielectric-dependent PBE0 edges for the vibrating glass. The channel is two mirrored halves, whose backs are capped with hydrogen and face each other across a gap.", "check_against_measurements": {"summary": "Barriers for holes were compared with 18 photoemission values from three groups, mostly of simple oxides on GaN. A change of insulator within one group's values was 0.63 eV off, against 1.03 eV for predicting no change, but among the metal oxides alone it was hardly better than predicting no change. Barriers for electrons failed the same check (1.6 eV off, no better than no change), and oxynitrides, the interface's own dipole and the other properties are unchecked.", "properties": {"barrier for holes": {"bar": "missed, with an error in a change of 0.63 eV, where 0.5 was allowed and predicting no change gives 1.03", "least_change_taken_as_resolved": "0.65 eV"}}, "failed": {"barrier for electrons": "an error in a change of 1.63 eV, against a bar of 0.50 and 1.60 for predicting no change"}}, "known_limit": "Against 12 measured cases on GaN and SiC, ten of this method's conduction edges were within about 0.8 eV, as often high as low. MgO's was about 3 eV too low, and that of an oxide of Al and Ti 1.5 eV too high. So a change in the barrier for electrons between insulators was no better than predicting none. Where our DFT code holds a lanthanide's 4f shell in the core, it uses pslibrary's PAW files with an added f projector. That projector was set by agreement with VASP, so a repeat in VASP isn't wholly independent.", "caveats": ["The learned potential treated Er as Y. DFT has Er with its 4f shell in the core, so the edges leave out any 4f levels.", "By our own rule, a cell is partly crystallised if its cations' strongest Bragg peak is over half a perfect crystal's. Glassy ones have 0.15 to 0.4 of it, and some lie between.", "The hybrid's gaps of these glasses can miss those of real films by about 2 eV either way. Silica's is 9.9 eV against a measured 8.9 (Afanas'ev and Stesmans, 2000), and MgO's barriers on GaN are 2.3 eV for holes and 0.1 for electrons, against a measured 1.2 and 2.8 (Supardan and colleagues, 2019)."], "quench_ps": 13.8, "partly_crystallised": false, "strongest_bragg_peak_of_the_cations": 0.398, "barriers_ev": {"electrons": -0.433, "holes": 2.903}, "r2scan_gap_at_one_k_point_ev": 1.814, "largest_force_left_ev_angstrom": 0.076, "structure_from_learned_potential": {"lattice_angstrom": [[9.228, 5.328, 0.0], [-9.228, 5.328, 0.0], [0.0, 0.0, 48.289]], "sites_fractional": [["Si", 0.0021, 0.5014, 0.5684], ["Si", 0.17, 0.8364, 0.5697], ["Si", 0.006, 0.0079, 0.568], ["Si", 0.1726, 0.3381, 0.567], ["Si", 0.3395, 0.6681, 0.5684], ["Si", 0.3357, 0.176, 0.5679], ["Si", 0.5089, 0.5065, 0.5677], ["Si", 0.6693, 0.8418, 0.5686], ["Si", 0.4959, 0.0035, 0.5672], ["Si", 0.666, 0.3337, 0.5687], ["Si", 0.837, 0.6722, 0.5687], ["Si", 0.8334, 0.1698, 0.5648], ["C", 0.1695, 0.669, 0.5559], ["C", 0.3307, 0.004, 0.5549], ["C", 0.1692, 0.1716, 0.554], ["C", 0.3391, 0.5034, 0.5544], ["C", 0.5017, 0.8377, 0.555], ["C", 0.5037, 0.3376, 0.5544], ["C", 0.6726, 0.6753, 0.5552], ["C", 0.8365, 0.0031, 0.5542], ["C", 0.6648, 0.1683, 0.5539], ["C", 0.8354, 0.503, 0.5558], ["C", 0.0041, 0.8372, 0.5558], ["C", 0.0038, 0.3379, 0.5544], ["Si", 0.167, 0.6672, 0.5161], ["Si", 0.3323, 0.0005, 0.5158], ["Si", 0.1671, 0.1674, 0.5153], ["Si", 0.3344, 0.5005, 0.5155], ["Si", 0.5003, 0.8339, 0.5157], ["Si", 0.5006, 0.3339, 0.5156], ["Si", 0.6678, 0.6684, 0.5158], ["Si", 0.8337, 0.9998, 0.5153], ["Si", 0.6656, 0.1669, 0.5152], ["Si", 0.8336, 0.5006, 0.516], ["Si", 0.0009, 0.8339, 0.5161], ["Si", 0.0011, 0.3347, 0.5152], ["C", 0.1667, 0.5, 0.5024], ["C", 0.3333, 0.8333, 0.5024], ["C", 0.1667, 1.0, 0.5024], ["C", 0.3333, 0.3333, 0.5024], ["C", 0.5, 0.6667, 0.5024], ["C", 0.5, 0.1667, 0.5024], ["C", 0.6667, 0.5, 0.5024], ["C", 0.8333, 0.8333, 0.5024], ["C", 0.6667, 1.0, 0.5024], ["C", 0.8333, 0.3333, 0.5024], ["C", 0.0, 0.6667, 0.5024], ["C", 0.0, 0.1667, 0.5024], ["Si", 0.1667, 0.5, 0.4632], ["Si", 0.3333, 0.8333, 0.4632], ["Si", 0.1667, 1.0, 0.4632], ["Si", 0.3333, 0.3333, 0.4632], ["Si", 0.5, 0.6667, 0.4632], ["Si", 0.5, 0.1667, 0.4632], ["Si", 0.6667, 0.5, 0.4632], ["Si", 0.8333, 0.8333, 0.4632], ["Si", 0.6667, 1.0, 0.4632], ["Si", 0.8333, 0.3333, 0.4632], ["Si", 0.0, 0.6667, 0.4632], ["Si", 0.0, 0.1667, 0.4632], ["C", 0.1667, 0.6667, 0.4502], ["C", 0.3333, 0.0, 0.4502], ["C", 0.1667, 0.1667, 0.4502], ["C", 0.3333, 0.5, 0.4502], ["C", 0.5, 0.8333, 0.4502], ["C", 0.5, 0.3333, 0.4502], ["C", 0.6667, 0.6667, 0.4502], ["C", 0.8333, 0.0, 0.4502], ["C", 0.6667, 0.1667, 0.4502], ["C", 0.8333, 0.5, 0.4502], ["C", 0.0, 0.8333, 0.4502], ["C", 0.0, 0.3333, 0.4502], ["Si", 0.1667, 0.6667, 0.4111], ["Si", 0.3333, 0.0, 0.4111], ["Si", 0.1667, 0.1667, 0.4111], ["Si", 0.3333, 0.5, 0.4111], ["Si", 0.5, 0.8333, 0.4111], ["Si", 0.5, 0.3333, 0.4111], ["Si", 0.6667, 0.6667, 0.4111], ["Si", 0.8333, 0.0, 0.4111], ["Si", 0.6667, 0.1667, 0.4111], ["Si", 0.8333, 0.5, 0.4111], ["Si", 0.0, 0.8333, 0.4111], ["Si", 0.0, 0.3333, 0.4111], ["C", 1.0, 0.5, 0.3982], ["C", 0.1667, 0.8333, 0.3982], ["C", 0.0, 0.0, 0.3982], ["C", 0.1667, 0.3333, 0.3982], ["C", 0.3333, 0.6667, 0.3982], ["C", 0.3333, 0.1667, 0.3982], ["C", 0.5, 0.5, 0.3982], ["C", 0.6667, 0.8333, 0.3982], ["C", 0.5, 1.0, 0.3982], ["C", 0.6667, 0.3333, 0.3982], ["C", 0.8333, 0.6667, 0.3982], ["C", 0.8333, 0.1667, 0.3982], ["Si", 1.0, 0.5, 0.3589], ["Si", 0.1667, 0.8333, 0.3589], ["Si", 0.0, 0.0, 0.3589], ["Si", 0.1667, 0.3333, 0.3589], ["Si", 0.3333, 0.6667, 0.3589], ["Si", 0.3333, 0.1667, 0.3589], ["Si", 0.5, 0.5, 0.3589], ["Si", 0.6667, 0.8333, 0.3589], ["Si", 0.5, 1.0, 0.3589], ["Si", 0.6667, 0.3333, 0.3589], ["Si", 0.8333, 0.6667, 0.3589], ["Si", 0.8333, 0.1667, 0.3589], ["C", 0.1667, 0.6667, 0.3459], ["C", 0.3333, 0.0, 0.3459], ["C", 0.1667, 0.1667, 0.3459], ["C", 0.3333, 0.5, 0.3459], ["C", 0.5, 0.8333, 0.3459], ["C", 0.5, 0.3333, 0.3459], ["C", 0.6667, 0.6667, 0.3459], ["C", 0.8333, 0.0, 0.3459], ["C", 0.6667, 0.1667, 0.3459], ["C", 0.8333, 0.5, 0.3459], ["C", 0.0, 0.8333, 0.3459], ["C", 0.0, 0.3333, 0.3459], ["H", 0.1667, 0.6667, 0.3237], ["H", 0.3333, 0.0, 0.3237], ["H", 0.1667, 0.1667, 0.3237], ["H", 0.3333, 0.5, 0.3237], ["H", 0.5, 0.8333, 0.3237], ["H", 0.5, 0.3333, 0.3237], ["H", 0.6667, 0.6667, 0.3237], ["H", 0.8333, 0.0, 0.3237], ["H", 0.6667, 0.1667, 0.3237], ["H", 0.8333, 0.5, 0.3237], ["H", 0.0, 0.8333, 0.3237], ["H", 0.0, 0.3333, 0.3237], ["Si", 0.0015, 0.5048, 0.9995], ["Si", 0.1684, 0.8354, 0.999], ["Si", 0.9935, 0.0062, 0.9999], ["Si", 0.1655, 0.3374, 0.9987], ["Si", 0.3345, 0.6666, 0.9994], ["Si", 0.3266, 0.1657, 0.0003], ["Si", 0.4936, 0.4945, 0.9994], ["Si", 0.6613, 0.8253, 0.0], ["Si", 0.5124, 0.999, 0.0003], ["Si", 0.6564, 0.3269, 0.9994], ["Si", 0.8307, 0.666, 0.9987], ["Si", 0.8358, 0.1785, 0.0014], ["C", 0.1674, 0.6701, 0.0125], ["C", 0.3376, 0.0007, 0.0113], ["C", 0.1621, 0.1679, 0.013], ["C", 0.332, 0.5005, 0.013], ["C", 0.4994, 0.8299, 0.0137], ["C", 0.4939, 0.3302, 0.0132], ["C", 0.6644, 0.6616, 0.0128], ["C", 0.8266, 0.0013, 0.0127], ["C", 0.6664, 0.1691, 0.0143], ["C", 0.8295, 0.4982, 0.0115], ["C", 0.9995, 0.8363, 0.0113], ["C", 0.0034, 0.3405, 0.0135], ["Si", 0.1669, 0.6673, 0.0518], ["Si", 0.3343, 0.9999, 0.0515], ["Si", 0.1659, 0.1672, 0.052], ["Si", 0.333, 0.5, 0.0518], ["Si", 0.4999, 0.8326, 0.0523], ["Si", 0.4989, 0.3329, 0.0521], ["Si", 0.6662, 0.6655, 0.0519], ["Si", 0.832, 0.0001, 0.052], ["Si", 0.6665, 0.1671, 0.0526], ["Si", 0.8324, 0.4995, 0.0514], ["Si", 0.9999, 0.8338, 0.0514], ["Si", 0.0011, 0.3351, 0.0522], ["C", 0.1667, 0.5, 0.0651], ["C", 0.3333, 0.8333, 0.0651], ["C", 0.1667, 1.0, 0.0651], ["C", 0.3333, 0.3333, 0.0651], ["C", 0.5, 0.6667, 0.0651], ["C", 0.5, 0.1667, 0.0651], ["C", 0.6667, 0.5, 0.0651], ["C", 0.8333, 0.8333, 0.0651], ["C", 0.6667, 1.0, 0.0651], ["C", 0.8333, 0.3333, 0.0651], ["C", 0.0, 0.6667, 0.0651], ["C", 0.0, 0.1667, 0.0651], ["Si", 0.1667, 0.5, 0.1043], ["Si", 0.3333, 0.8333, 0.1043], ["Si", 0.1667, 1.0, 0.1043], ["Si", 0.3333, 0.3333, 0.1043], ["Si", 0.5, 0.6667, 0.1043], ["Si", 0.5, 0.1667, 0.1043], ["Si", 0.6667, 0.5, 0.1043], ["Si", 0.8333, 0.8333, 0.1043], ["Si", 0.6667, 1.0, 0.1043], ["Si", 0.8333, 0.3333, 0.1043], ["Si", 0.0, 0.6667, 0.1043], ["Si", 0.0, 0.1667, 0.1043], ["C", 0.1667, 0.6667, 0.1173], ["C", 0.3333, 0.0, 0.1173], ["C", 0.1667, 0.1667, 0.1173], ["C", 0.3333, 0.5, 0.1173], ["C", 0.5, 0.8333, 0.1173], ["C", 0.5, 0.3333, 0.1173], ["C", 0.6667, 0.6667, 0.1173], ["C", 0.8333, 0.0, 0.1173], ["C", 0.6667, 0.1667, 0.1173], ["C", 0.8333, 0.5, 0.1173], ["C", 0.0, 0.8333, 0.1173], ["C", 0.0, 0.3333, 0.1173], ["Si", 0.1667, 0.6667, 0.1564], ["Si", 0.3333, 0.0, 0.1564], ["Si", 0.1667, 0.1667, 0.1564], ["Si", 0.3333, 0.5, 0.1564], ["Si", 0.5, 0.8333, 0.1564], ["Si", 0.5, 0.3333, 0.1564], ["Si", 0.6667, 0.6667, 0.1564], ["Si", 0.8333, 0.0, 0.1564], ["Si", 0.6667, 0.1667, 0.1564], ["Si", 0.8333, 0.5, 0.1564], ["Si", 0.0, 0.8333, 0.1564], ["Si", 0.0, 0.3333, 0.1564], ["C", 1.0, 0.5, 0.1693], ["C", 0.1667, 0.8333, 0.1693], ["C", 0.0, 0.0, 0.1693], ["C", 0.1667, 0.3333, 0.1693], ["C", 0.3333, 0.6667, 0.1693], ["C", 0.3333, 0.1667, 0.1693], ["C", 0.5, 0.5, 0.1693], ["C", 0.6667, 0.8333, 0.1693], ["C", 0.5, 1.0, 0.1693], ["C", 0.6667, 0.3333, 0.1693], ["C", 0.8333, 0.6667, 0.1693], ["C", 0.8333, 0.1667, 0.1693], ["Si", 1.0, 0.5, 0.2086], ["Si", 0.1667, 0.8333, 0.2086], ["Si", 0.0, 0.0, 0.2086], ["Si", 0.1667, 0.3333, 0.2086], ["Si", 0.3333, 0.6667, 0.2086], ["Si", 0.3333, 0.1667, 0.2086], ["Si", 0.5, 0.5, 0.2086], ["Si", 0.6667, 0.8333, 0.2086], ["Si", 0.5, 1.0, 0.2086], ["Si", 0.6667, 0.3333, 0.2086], ["Si", 0.8333, 0.6667, 0.2086], ["Si", 0.8333, 0.1667, 0.2086], ["C", 0.1667, 0.6667, 0.2216], ["C", 0.3333, 0.0, 0.2216], ["C", 0.1667, 0.1667, 0.2216], ["C", 0.3333, 0.5, 0.2216], ["C", 0.5, 0.8333, 0.2216], ["C", 0.5, 0.3333, 0.2216], ["C", 0.6667, 0.6667, 0.2216], ["C", 0.8333, 0.0, 0.2216], ["C", 0.6667, 0.1667, 0.2216], ["C", 0.8333, 0.5, 0.2216], ["C", 0.0, 0.8333, 0.2216], ["C", 0.0, 0.3333, 0.2216], ["H", 0.1667, 0.6667, 0.2438], ["H", 0.3333, 0.0, 0.2438], ["H", 0.1667, 0.1667, 0.2438], ["H", 0.3333, 0.5, 0.2438], ["H", 0.5, 0.8333, 0.2438], ["H", 0.5, 0.3333, 0.2438], ["H", 0.6667, 0.6667, 0.2438], ["H", 0.8333, 0.0, 0.2438], ["H", 0.6667, 0.1667, 0.2438], ["H", 0.8333, 0.5, 0.2438], ["H", 0.0, 0.8333, 0.2438], ["H", 0.0, 0.3333, 0.2438], ["O", 0.6652, 0.8717, 0.7083], ["Y", 0.9366, 0.6191, 0.8792], ["Y", 0.9916, 0.8639, 0.9404], ["O", 0.636, 0.3066, 0.9659], ["Y", 0.3031, 0.19, 0.8158], ["O", 0.6766, 0.8634, 0.603], ["O", 0.9177, 0.1426, 0.8551], ["O", 0.8088, 0.2987, 0.6502], ["O", 0.1315, 0.7601, 0.8529], ["Y", 0.6346, 0.6218, 0.9351], ["O", 0.0457, 0.0485, 0.7155], ["O", 0.074, 0.1561, 0.9072], ["O", 0.5257, 0.5143, 0.601], ["O", 0.4398, 0.1132, 0.7123], ["Y", 0.9074, 0.9486, 0.8769], ["Y", 0.1933, 0.6672, 0.9366], ["O", 0.4054, 0.1847, 0.8536], ["Y", 0.3698, 0.4114, 0.6306], ["O", 0.0079, 0.5204, 0.9653], ["O", 0.8418, 0.7906, 0.6712], ["O", 0.0119, 0.0164, 0.6017], ["Y", 0.817, 0.5588, 0.7557], ["O", 0.8709, 0.0317, 0.771], ["Y", 0.0887, 0.2106, 0.7516], ["Y", 0.6357, 0.6231, 0.6909], ["O", 0.6682, 0.3315, 0.6022], ["O", 0.6558, 0.808, 0.9664], ["O", 0.8822, 0.6795, 0.7946], ["O", 0.0153, 0.6157, 0.6604], ["Er", 0.456, 0.1263, 0.758], ["O", 0.394, 0.2481, 0.6588], ["Y", 0.3071, 0.7069, 0.7545], ["O", 0.1786, 0.8338, 0.6044], ["O", 0.3888, 0.1738, 0.9102], ["O", 0.9625, 0.5916, 0.7216], ["Y", 0.2882, 0.2979, 0.9346], ["Er", 0.2675, 0.4944, 0.8008], ["O", 0.8289, 0.1728, 0.5983], ["O", 0.0277, 0.5044, 0.9045], ["O", 0.3122, 0.7131, 0.7084], ["O", 0.1328, 0.2546, 0.8005], ["Y", 0.4969, 0.9359, 0.7023], ["Y", 0.544, 0.3614, 0.8835], ["O", 0.305, 0.0114, 0.7927], ["Y", 0.5927, 0.2456, 0.6772], ["O", 0.1003, 0.0078, 0.8355], ["Y", 0.658, 0.0445, 0.6274], ["Y", 0.9341, 0.0521, 0.816], ["O", 0.4966, 0.0211, 0.6585], ["O", 0.7902, 0.1877, 0.9132], ["O", 0.1636, 0.4534, 0.6535], ["Y", 0.4025, 0.0457, 0.9431], ["Y", 0.2714, 0.1593, 0.6998], ["O", 0.1684, 0.3408, 0.9653], ["Y", 0.2777, 0.504, 0.6938], ["Er", 0.7649, 0.0143, 0.9437], ["O", 0.3368, 0.6703, 0.9658], ["Y", 0.8208, 0.3754, 0.939], ["O", 0.6872, 0.6476, 0.7396], ["Y", 0.4627, 0.456, 0.7547], ["Y", 0.8708, 0.0647, 0.6944], ["O", 0.4625, 0.5855, 0.6636], ["Y", 0.3213, 0.0385, 0.6316], ["Y", 0.8491, 0.8626, 0.6279], ["O", 0.8323, 0.6735, 0.9642], ["O", 0.3029, 0.8712, 0.9124], ["O", 0.5446, 0.9987, 0.9668], ["O", 0.7338, 0.5211, 0.8545], ["O", 0.0028, 0.4957, 0.6037], ["O", 0.3447, 0.6617, 0.6019], ["O", 0.2379, 0.458, 0.7559], ["O", 0.1776, 0.3406, 0.6011], ["O", 0.9743, 0.0137, 0.966], ["Y", 0.2539, 0.9764, 0.8768], ["O", 0.843, 0.2054, 0.9682], ["O", 0.3346, 0.1919, 0.6016], ["Y", 0.8127, 0.4939, 0.6307], ["O", 0.026, 0.8448, 0.8957], ["O", 0.4473, 0.4485, 0.8091], ["O", 0.7914, 0.8519, 0.9165], ["O", 0.4835, 0.4795, 0.9657], ["Y", 0.9264, 0.4137, 0.6914], ["Y", 0.9865, 0.2805, 0.8904], ["O", 0.0502, 0.3096, 0.7072], ["O", 0.6126, 0.3611, 0.7634], ["O", 0.7192, 0.4785, 0.676], ["O", 0.8599, 0.0588, 0.6497], ["O", 0.4972, 0.9322, 0.7492], ["O", 0.4824, 0.007, 0.601], ["O", 0.7366, 0.1825, 0.7017], ["O", 0.4159, 0.4233, 0.7103], ["O", 0.1893, 0.6562, 0.7932], ["O", 0.7825, 0.8374, 0.8383], ["Er", 0.9937, 0.2771, 0.6286], ["O", 0.1916, 0.96, 0.671], ["Y", 0.0169, 0.7735, 0.6889], ["Y", 0.1878, 0.6524, 0.6293], ["Y", 0.6905, 0.6223, 0.8214], ["O", 0.4552, 0.4717, 0.9068], ["O", 0.4799, 0.6767, 0.7744], ["O", 0.1727, 0.841, 0.9637], ["O", 0.3095, 0.1563, 0.9663], ["Y", 0.6718, 0.8528, 0.7535], ["Y", 0.1184, 0.8054, 0.8106], ["O", 0.2989, 0.2129, 0.7523], ["O", 0.8415, 0.678, 0.6032], ["O", 0.746, 0.5014, 0.9121]]}, "structure_after_r2scan": {"lattice_angstrom": [[9.228, 5.328, 0.0], [-9.228, 5.328, 0.0], [0.0, 0.0, 48.289]], "sites_fractional": [["Si", 0.0004, 0.4976, 0.5681], ["Si", 0.1686, 0.8325, 0.5695], ["Si", 0.0058, 0.0062, 0.5676], ["Si", 0.1724, 0.3361, 0.5674], ["Si", 0.3388, 0.6671, 0.5685], ["Si", 0.3352, 0.172, 0.5676], ["Si", 0.5074, 0.5036, 0.5674], ["Si", 0.6698, 0.8371, 0.568], ["Si", 0.4975, 0.0018, 0.5669], ["Si", 0.6647, 0.3313, 0.5681], ["Si", 0.8363, 0.6684, 0.5681], ["Si", 0.8312, 0.1659, 0.5649], ["C", 0.1683, 0.6659, 0.5559], ["C", 0.331, 0.001, 0.5551], ["C", 0.1696, 0.1702, 0.5541], ["C", 0.3381, 0.502, 0.5547], ["C", 0.5022, 0.8356, 0.5551], ["C", 0.5021, 0.3349, 0.5542], ["C", 0.6716, 0.6714, 0.5549], ["C", 0.836, 0.0008, 0.5541], ["C", 0.6648, 0.1667, 0.5537], ["C", 0.8347, 0.5002, 0.5555], ["C", 0.0034, 0.8353, 0.5558], ["C", 0.0026, 0.334, 0.5548], ["Si", 0.1667, 0.6666, 0.516], ["Si", 0.3323, 1.0, 0.5157], ["Si", 0.1672, 0.1673, 0.5153], ["Si", 0.3342, 0.5001, 0.5156], ["Si", 0.5005, 0.8335, 0.5157], ["Si", 0.5002, 0.3333, 0.5154], ["Si", 0.6677, 0.6677, 0.5156], ["Si", 0.8336, 0.9994, 0.5152], ["Si", 0.6656, 0.1666, 0.5151], ["Si", 0.8335, 0.5, 0.5158], ["Si", 0.0008, 0.8336, 0.516], ["Si", 0.0009, 0.3338, 0.5153], ["C", 0.1667, 0.5, 0.5024], ["C", 0.3333, 0.8333, 0.5024], ["C", 0.1667, 1.0, 0.5024], ["C", 0.3333, 0.3333, 0.5024], ["C", 0.5, 0.6667, 0.5024], ["C", 0.5, 0.1667, 0.5024], ["C", 0.6667, 0.5, 0.5024], ["C", 0.8333, 0.8333, 0.5024], ["C", 0.6667, 1.0, 0.5024], ["C", 0.8333, 0.3333, 0.5024], ["C", 0.0, 0.6667, 0.5024], ["C", 0.0, 0.1667, 0.5024], ["Si", 0.1667, 0.5, 0.4632], ["Si", 0.3333, 0.8333, 0.4632], ["Si", 0.1667, 1.0, 0.4632], ["Si", 0.3333, 0.3333, 0.4632], ["Si", 0.5, 0.6667, 0.4632], ["Si", 0.5, 0.1667, 0.4632], ["Si", 0.6667, 0.5, 0.4632], ["Si", 0.8333, 0.8333, 0.4632], ["Si", 0.6667, 1.0, 0.4632], ["Si", 0.8333, 0.3333, 0.4632], ["Si", 0.0, 0.6667, 0.4632], ["Si", 0.0, 0.1667, 0.4632], ["C", 0.1667, 0.6667, 0.4502], ["C", 0.3333, 0.0, 0.4502], ["C", 0.1667, 0.1667, 0.4502], ["C", 0.3333, 0.5, 0.4502], ["C", 0.5, 0.8333, 0.4502], ["C", 0.5, 0.3333, 0.4502], ["C", 0.6667, 0.6667, 0.4502], ["C", 0.8333, 0.0, 0.4502], ["C", 0.6667, 0.1667, 0.4502], ["C", 0.8333, 0.5, 0.4502], ["C", 0.0, 0.8333, 0.4502], ["C", 0.0, 0.3333, 0.4502], ["Si", 0.1667, 0.6667, 0.4111], ["Si", 0.3333, 0.0, 0.4111], ["Si", 0.1667, 0.1667, 0.4111], ["Si", 0.3333, 0.5, 0.4111], ["Si", 0.5, 0.8333, 0.4111], ["Si", 0.5, 0.3333, 0.4111], ["Si", 0.6667, 0.6667, 0.4111], ["Si", 0.8333, 0.0, 0.4111], ["Si", 0.6667, 0.1667, 0.4111], ["Si", 0.8333, 0.5, 0.4111], ["Si", 0.0, 0.8333, 0.4111], ["Si", 0.0, 0.3333, 0.4111], ["C", 1.0, 0.5, 0.3982], ["C", 0.1667, 0.8333, 0.3982], ["C", 0.0, 0.0, 0.3982], ["C", 0.1667, 0.3333, 0.3982], ["C", 0.3333, 0.6667, 0.3982], ["C", 0.3333, 0.1667, 0.3982], ["C", 0.5, 0.5, 0.3982], ["C", 0.6667, 0.8333, 0.3982], ["C", 0.5, 1.0, 0.3982], ["C", 0.6667, 0.3333, 0.3982], ["C", 0.8333, 0.6667, 0.3982], ["C", 0.8333, 0.1667, 0.3982], ["Si", 1.0, 0.5, 0.3589], ["Si", 0.1667, 0.8333, 0.3589], ["Si", 0.0, 0.0, 0.3589], ["Si", 0.1667, 0.3333, 0.3589], ["Si", 0.3333, 0.6667, 0.3589], ["Si", 0.3333, 0.1667, 0.3589], ["Si", 0.5, 0.5, 0.3589], ["Si", 0.6667, 0.8333, 0.3589], ["Si", 0.5, 1.0, 0.3589], ["Si", 0.6667, 0.3333, 0.3589], ["Si", 0.8333, 0.6667, 0.3589], ["Si", 0.8333, 0.1667, 0.3589], ["C", 0.1667, 0.6667, 0.3459], ["C", 0.3333, 0.0, 0.3459], ["C", 0.1667, 0.1667, 0.3459], ["C", 0.3333, 0.5, 0.3459], ["C", 0.5, 0.8333, 0.3459], ["C", 0.5, 0.3333, 0.3459], ["C", 0.6667, 0.6667, 0.3459], ["C", 0.8333, 0.0, 0.3459], ["C", 0.6667, 0.1667, 0.3459], ["C", 0.8333, 0.5, 0.3459], ["C", 0.0, 0.8333, 0.3459], ["C", 0.0, 0.3333, 0.3459], ["H", 0.1667, 0.6667, 0.3237], ["H", 0.3333, 0.0, 0.3237], ["H", 0.1667, 0.1667, 0.3237], ["H", 0.3333, 0.5, 0.3237], ["H", 0.5, 0.8333, 0.3237], ["H", 0.5, 0.3333, 0.3237], ["H", 0.6667, 0.6667, 0.3237], ["H", 0.8333, 0.0, 0.3237], ["H", 0.6667, 0.1667, 0.3237], ["H", 0.8333, 0.5, 0.3237], ["H", 0.0, 0.8333, 0.3237], ["H", 0.0, 0.3333, 0.3237], ["Si", 0.9983, 0.5004, 0.9998], ["Si", 0.1656, 0.8317, 0.9992], ["Si", 0.9922, 0.0026, 0.9999], ["Si", 0.1648, 0.3349, 0.9984], ["Si", 0.3333, 0.6653, 0.9995], ["Si", 0.3267, 0.1622, 0.0003], ["Si", 0.4921, 0.4915, 0.9997], ["Si", 0.6585, 0.8205, 0.0004], ["Si", 0.5122, 0.9977, 0.0002], ["Si", 0.6582, 0.3276, 0.9997], ["Si", 0.8309, 0.6644, 0.9988], ["Si", 0.8346, 0.1744, 0.0015], ["C", 0.1652, 0.6666, 0.0124], ["C", 0.3364, 0.9973, 0.0112], ["C", 0.1618, 0.1656, 0.0125], ["C", 0.3309, 0.4987, 0.0127], ["C", 0.4984, 0.8284, 0.0137], ["C", 0.4935, 0.3278, 0.0132], ["C", 0.6636, 0.6585, 0.0128], ["C", 0.8254, 0.9979, 0.0126], ["C", 0.6664, 0.1677, 0.0141], ["C", 0.8296, 0.4977, 0.0119], ["C", 0.9986, 0.8345, 0.0114], ["C", 0.0022, 0.337, 0.0133], ["Si", 0.1664, 0.6666, 0.0518], ["Si", 0.3344, 0.9993, 0.0516], ["Si", 0.1658, 0.167, 0.0518], ["Si", 0.3327, 0.4997, 0.0518], ["Si", 0.4997, 0.8323, 0.0523], ["Si", 0.4988, 0.3324, 0.0521], ["Si", 0.6659, 0.6647, 0.052], ["Si", 0.8315, 0.9995, 0.052], ["Si", 0.6664, 0.1669, 0.0525], ["Si", 0.8323, 0.4994, 0.0516], ["Si", 0.9997, 0.8334, 0.0516], ["Si", 0.001, 0.3345, 0.0521], ["C", 0.1667, 0.5, 0.0651], ["C", 0.3333, 0.8333, 0.0651], ["C", 0.1667, 1.0, 0.0651], ["C", 0.3333, 0.3333, 0.0651], ["C", 0.5, 0.6667, 0.0651], ["C", 0.5, 0.1667, 0.0651], ["C", 0.6667, 0.5, 0.0651], ["C", 0.8333, 0.8333, 0.0651], ["C", 0.6667, 1.0, 0.0651], ["C", 0.8333, 0.3333, 0.0651], ["C", 0.0, 0.6667, 0.0651], ["C", 0.0, 0.1667, 0.0651], ["Si", 0.1667, 0.5, 0.1043], ["Si", 0.3333, 0.8333, 0.1043], ["Si", 0.1667, 1.0, 0.1043], ["Si", 0.3333, 0.3333, 0.1043], ["Si", 0.5, 0.6667, 0.1043], ["Si", 0.5, 0.1667, 0.1043], ["Si", 0.6667, 0.5, 0.1043], ["Si", 0.8333, 0.8333, 0.1043], ["Si", 0.6667, 1.0, 0.1043], ["Si", 0.8333, 0.3333, 0.1043], ["Si", 0.0, 0.6667, 0.1043], ["Si", 0.0, 0.1667, 0.1043], ["C", 0.1667, 0.6667, 0.1173], ["C", 0.3333, 0.0, 0.1173], ["C", 0.1667, 0.1667, 0.1173], ["C", 0.3333, 0.5, 0.1173], ["C", 0.5, 0.8333, 0.1173], ["C", 0.5, 0.3333, 0.1173], ["C", 0.6667, 0.6667, 0.1173], ["C", 0.8333, 0.0, 0.1173], ["C", 0.6667, 0.1667, 0.1173], ["C", 0.8333, 0.5, 0.1173], ["C", 0.0, 0.8333, 0.1173], ["C", 0.0, 0.3333, 0.1173], ["Si", 0.1667, 0.6667, 0.1564], ["Si", 0.3333, 0.0, 0.1564], ["Si", 0.1667, 0.1667, 0.1564], ["Si", 0.3333, 0.5, 0.1564], ["Si", 0.5, 0.8333, 0.1564], ["Si", 0.5, 0.3333, 0.1564], ["Si", 0.6667, 0.6667, 0.1564], ["Si", 0.8333, 0.0, 0.1564], ["Si", 0.6667, 0.1667, 0.1564], ["Si", 0.8333, 0.5, 0.1564], ["Si", 0.0, 0.8333, 0.1564], ["Si", 0.0, 0.3333, 0.1564], ["C", 1.0, 0.5, 0.1693], ["C", 0.1667, 0.8333, 0.1693], ["C", 0.0, 0.0, 0.1693], ["C", 0.1667, 0.3333, 0.1693], ["C", 0.3333, 0.6667, 0.1693], ["C", 0.3333, 0.1667, 0.1693], ["C", 0.5, 0.5, 0.1693], ["C", 0.6667, 0.8333, 0.1693], ["C", 0.5, 1.0, 0.1693], ["C", 0.6667, 0.3333, 0.1693], ["C", 0.8333, 0.6667, 0.1693], ["C", 0.8333, 0.1667, 0.1693], ["Si", 1.0, 0.5, 0.2086], ["Si", 0.1667, 0.8333, 0.2086], ["Si", 0.0, 0.0, 0.2086], ["Si", 0.1667, 0.3333, 0.2086], ["Si", 0.3333, 0.6667, 0.2086], ["Si", 0.3333, 0.1667, 0.2086], ["Si", 0.5, 0.5, 0.2086], ["Si", 0.6667, 0.8333, 0.2086], ["Si", 0.5, 1.0, 0.2086], ["Si", 0.6667, 0.3333, 0.2086], ["Si", 0.8333, 0.6667, 0.2086], ["Si", 0.8333, 0.1667, 0.2086], ["C", 0.1667, 0.6667, 0.2216], ["C", 0.3333, 0.0, 0.2216], ["C", 0.1667, 0.1667, 0.2216], ["C", 0.3333, 0.5, 0.2216], ["C", 0.5, 0.8333, 0.2216], ["C", 0.5, 0.3333, 0.2216], ["C", 0.6667, 0.6667, 0.2216], ["C", 0.8333, 0.0, 0.2216], ["C", 0.6667, 0.1667, 0.2216], ["C", 0.8333, 0.5, 0.2216], ["C", 0.0, 0.8333, 0.2216], ["C", 0.0, 0.3333, 0.2216], ["H", 0.1667, 0.6667, 0.2438], ["H", 0.3333, 0.0, 0.2438], ["H", 0.1667, 0.1667, 0.2438], ["H", 0.3333, 0.5, 0.2438], ["H", 0.5, 0.8333, 0.2438], ["H", 0.5, 0.3333, 0.2438], ["H", 0.6667, 0.6667, 0.2438], ["H", 0.8333, 0.0, 0.2438], ["H", 0.6667, 0.1667, 0.2438], ["H", 0.8333, 0.5, 0.2438], ["H", 0.0, 0.8333, 0.2438], ["H", 0.0, 0.3333, 0.2438], ["O", 0.6714, 0.8501, 0.7081], ["Y", 0.9322, 0.596, 0.8794], ["Y", 0.9936, 0.8629, 0.9396], ["O", 0.6451, 0.3153, 0.9661], ["Y", 0.3082, 0.1625, 0.813], ["O", 0.6808, 0.8518, 0.6028], ["O", 0.9187, 0.116, 0.8554], ["O", 0.8055, 0.2867, 0.6495], ["O", 0.1278, 0.739, 0.853], ["Y", 0.6366, 0.6073, 0.9361], ["O", 0.0507, 0.0212, 0.7153], ["O", 0.0716, 0.1272, 0.9079], ["O", 0.5236, 0.5096, 0.6009], ["O", 0.4403, 0.0866, 0.7125], ["Y", 0.8791, 0.9157, 0.8777], ["Y", 0.1817, 0.6465, 0.9375], ["O", 0.3956, 0.1658, 0.8531], ["Y", 0.3715, 0.3833, 0.6289], ["O", 0.9995, 0.5095, 0.9654], ["O", 0.8341, 0.7734, 0.6702], ["O", 0.0124, 0.0175, 0.6014], ["Y", 0.823, 0.5334, 0.7543], ["O", 0.8816, 0.0089, 0.7707], ["Y", 0.0966, 0.1864, 0.7514], ["Y", 0.6291, 0.5998, 0.69], ["O", 0.6625, 0.3277, 0.6017], ["O", 0.6496, 0.7977, 0.9668], ["O", 0.8877, 0.6506, 0.7936], ["O", 0.0053, 0.6063, 0.6594], ["Er", 0.465, 0.1036, 0.7572], ["O", 0.3959, 0.2236, 0.6587], ["Y", 0.3254, 0.694, 0.7565], ["O", 0.1753, 0.8264, 0.6043], ["O", 0.3855, 0.1552, 0.9101], ["O", 0.9642, 0.5723, 0.7195], ["Y", 0.2906, 0.2891, 0.9358], ["Er", 0.2718, 0.465, 0.8003], ["O", 0.8209, 0.1632, 0.5986], ["O", 0.0212, 0.4776, 0.9045], ["O", 0.3252, 0.6894, 0.7107], ["O", 0.1366, 0.2325, 0.8008], ["Y", 0.5043, 0.9145, 0.7023], ["Y", 0.5395, 0.3418, 0.8839], ["O", 0.3169, 0.9803, 0.7913], ["Y", 0.5997, 0.2244, 0.6769], ["O", 0.1054, 0.9781, 0.8302], ["Y", 0.6552, 0.0188, 0.627], ["Y", 0.9401, 0.0277, 0.8159], ["O", 0.4956, 0.9958, 0.6586], ["O", 0.7862, 0.1604, 0.9127], ["O", 0.1303, 0.4361, 0.6577], ["Y", 0.3868, 0.0206, 0.9432], ["Y", 0.2748, 0.1329, 0.6985], ["O", 0.1676, 0.3375, 0.9647], ["Y", 0.2743, 0.4774, 0.695], ["Er", 0.7605, 0.0003, 0.9455], ["O", 0.3351, 0.6716, 0.9659], ["Y", 0.8176, 0.3536, 0.939], ["O", 0.6929, 0.6226, 0.7385], ["Y", 0.47, 0.4316, 0.7548], ["Y", 0.8764, 0.0466, 0.6941], ["O", 0.4472, 0.5511, 0.6636], ["Y", 0.3254, 0.0235, 0.6307], ["Y", 0.8582, 0.855, 0.6271], ["O", 0.8352, 0.6733, 0.9641], ["O", 0.2768, 0.8486, 0.9122], ["O", 0.545, 0.9975, 0.9663], ["O", 0.7322, 0.4964, 0.8538], ["O", 0.9979, 0.4861, 0.6035], ["O", 0.3423, 0.6642, 0.6021], ["O", 0.2474, 0.4342, 0.7569], ["O", 0.1783, 0.3399, 0.6019], ["O", 0.9693, 0.0059, 0.9658], ["Y", 0.2395, 0.9583, 0.8766], ["O", 0.8415, 0.1955, 0.968], ["O", 0.334, 0.1827, 0.6016], ["Y", 0.806, 0.484, 0.63], ["O", 0.0069, 0.8222, 0.894], ["O", 0.4527, 0.424, 0.8067], ["O", 0.7792, 0.8366, 0.9174], ["O", 0.4796, 0.4721, 0.9659], ["Y", 0.9387, 0.4003, 0.6883], ["Y", 0.9844, 0.2536, 0.8913], ["O", 0.0526, 0.283, 0.7087], ["O", 0.6204, 0.3347, 0.7622], ["O", 0.7084, 0.4581, 0.6748], ["O", 0.8683, 0.053, 0.6495], ["O", 0.5123, 0.9165, 0.7493], ["O", 0.4882, 0.005, 0.6009], ["O", 0.7406, 0.1589, 0.7006], ["O", 0.4133, 0.3949, 0.7108], ["O", 0.199, 0.6274, 0.7945], ["O", 0.7812, 0.8095, 0.8373], ["Er", 0.9873, 0.2663, 0.6275], ["O", 0.1881, 0.9388, 0.6697], ["Y", 0.0091, 0.7587, 0.6888], ["Y", 0.1789, 0.639, 0.6293], ["Y", 0.6954, 0.5956, 0.8199], ["O", 0.4555, 0.4565, 0.9067], ["O", 0.4937, 0.6566, 0.7739], ["O", 0.1663, 0.8329, 0.9638], ["O", 0.3099, 0.1475, 0.9662], ["Y", 0.6835, 0.8307, 0.7528], ["Y", 0.1239, 0.7797, 0.8104], ["O", 0.3071, 0.1873, 0.755], ["O", 0.841, 0.6709, 0.6027], ["O", 0.7438, 0.4829, 0.9114]]}, "definitions": "The barrier for holes is the channel's valence edge less the insulator's, and that for electrons is the insulator's conduction edge less the channel's. By our own rule, the glass's valence edge passes over one filled level for every 20 anions, which in oxides usually puts it 0.2 to 0.7 eV under the highest, and with nitrogen can put it further. Its conduction edge passes over up to as many empty levels that are spread over fewer than ten atoms.", "run_times": ["r²SCAN and HSE06 on the channel's crystal in our DFT code (8 atoms): 8 s on 16 vCPUs (Intel Xeon).", "melt, quench and vibrations of the glass with PET-MAD, 6 runs (100 atoms): 1,072 to 1,211 s each on 4 vCPUs (Intel Xeon).", "r²SCAN relaxation of the glass in our DFT code, 6 runs (100 atoms): 222 to 445 s each on 16 vCPUs (AMD EPYC, Intel Xeon).", "levels of the glass in our DFT code, once with HSE06 and twice with dielectric-dependent PBE0, 6 runs (100 atoms): 214 to 324 s each on 16 vCPUs (AMD EPYC).", "melt and quench of the insulator on the channel with PET-MAD, 10 runs (275 atoms): 852 to 2,474 s each on 16 vCPUs (AMD EPYC, Intel Xeon).", "r²SCAN relaxation of the stack in our DFT code, 10 runs (371 atoms): 258 to 572 s each on 16 vCPUs (AMD EPYC, Intel Xeon)."]}